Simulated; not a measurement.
{"formula": "ZnGa2Se4", "space_group": "P-42m", "property": "point defect", "of": {"defect": "Co on Zn's site"}, "method": {"name": "r²SCAN supercell at one k-point, searched from several starting structures in PBEsol, corrected for its size, and set against HSE06's band edges", "program": "VASP 6.6.1, with our DFT code for the band edges and the permittivity, and pydefect 0.10.1 for the correction", "known_error": "Twenty-nine levels of Ti to Cu, nearly all in tetrahedral semiconductors, were 0.2 eV from measured ones on average, but both in gaps of over 3.5 eV were 0.8 too high; formation energies were 0.5 eV off for Schottky and Frenkel pairs, nearly all in halides, and a like calculation of neutral oxygen vacancies was 0.8 eV off."}, "notes": ["Charges from +3 to −3 were calculated, in a supercell of 56 atoms whose images lie 11.3 Å apart. There, at one mean-value k-point, away from Γ, VASP relaxed 34 defect structures with PBEsol, and then, with r²SCAN, the best at each charge that the defect held. A relaxation stops, often at its first step in the second functional, once it is predicted to gain under 4 meV more in the first or 8 meV in the second, and that gain is counted. One that runs out of steps may have up to 50 meV left. The size correction (after Kumagai and Oba) uses a static permittivity of 9.9 to 10.2 by axis.", "The remaining notes are on the crystal's structure and ground state.", "The gap in r²SCAN is typically 20 to 30% too narrow, by our tests."], "caution": "Some of these results are doubtful; see the notes after them.", "structure": {"cell": {"a": 5.463, "c": 5.635}, "sites": [["Zn", "1a", 0, 0, 0], ["Ga", "2f", 0.5, 0, 0.5], ["Se", "4n", 0.2659, 0.2659, 0.2394]], "relaxed_in": "r²SCAN", "starting_structure": "a calculated one from the Alexandria database"}, "values": {"host_band_gap_eV": 2.17, "stable_charges": [1, 0, -1], "further_charges_may_be_stable": true, "transition_levels": [{"charges": "+1/0", "above_valence_band_eV": 0.28, "below_conduction_band_eV": 1.89}, {"charges": "0/-1", "above_valence_band_eV": 2.01, "below_conduction_band_eV": 0.16}], "formation_energy_with_fermi_level_at_valence_band_top_eV": {"+1": -0.31, "0": -0.02, "-1": 1.99}, "formation_energy_with_fermi_level_in_mid_gap_eV": -0.02, "growth_for_these_energies": {"favours_the_defect": "most", "chemical_potentials_from_elements_at_0_K_eV": {"Co": 0.0, "Zn": -1.08}, "in_equilibrium_with": ["solid CoGa₂Se₄ (structure by analogy)"]}, "unpaired_electrons": {"+1": 4, "0": 3, "-1": 2}, "capture_of_a_carrier": {"charge_before": 1, "captures": "electron", "zero_phonon_line_eV": 1.89, "relaxation_energy_eV": 0.23, "mean_phonon_energy_meV": 23, "huang_rhys_factor": 10.1, "classical_barrier_to_nonradiative_capture_eV": 2.98, "emission_peak_if_radiative_eV": 1.66, "emission_width_at_300_K_eV": 0.27}}, "ground_state": {"method": "r²SCAN", "program": "our DFT code", "energy_above_hull_meV_per_atom": 9, "magnetic_order": "none"}, "notes_on_the_results": {"notes": ["Aligned by the mean electrostatic potential, HSE06's valence-band top lies 0.29 eV below r²SCAN's, and its conduction-band bottom 0.22 eV above r²SCAN's, whose gap is 1.67 eV with the supercell's settings. Unless it is said below, a deep level stays put while those edges move, so its depth changes by that edge's shift.", "At a charge of +1, with four unpaired electrons and 73% of the atoms' spin on one Co, it has 4 Se at 2.36 Å, where Zn had 4 Se at 2.46 Å. At a charge of 0, with three unpaired electrons and 88% of the atoms' spin on one Co, it has 4 Se at 2.41 Å, where Zn had 4 Se at 2.46 Å. At a charge of −1, with two unpaired electrons and 93% of the atoms' spin on one Co, it has 4 Se at 2.40 Å, where Zn had 4 Se at 2.46 Å.", "At a charge of +1 the defect can capture an electron from the conduction-band bottom, which frees 1.89 eV. The atoms then move, by 2.1 amu^½ Å in mass-weighted distance, and give 0.23 eV to phonons, so the emission peaks at 1.66 eV. Of that relaxation, 0.08 eV is the correction for the cell's size, mostly for the ions' polarisation beyond it. The motion and its forces are only those within the cell. By the forces that set off that motion, the phonons' mean energy is 23 meV, and so the Huang–Rhys factor is 10. That makes the band 0.17 eV wide at half its height in the cold, and 0.27 eV at 300 K. The two states' parabolas cross 3.0 eV up, which is the classical barrier to capture without light. Any error in HSE06's gap passes into these energies. Stiff modes rule the phonons' mean energy, so the Huang–Rhys factor is a lower bound. This isn't the light of a transition within Co's own d or f shells, which wasn't calculated. In our tests in GaN, this method's emission peaks were 0.15 to 0.9 eV too low.", "Where Co has a partly filled d or f shell, its levels are less sure, since r²SCAN misplaces such a shell. At a charge of +3 a state with four unpaired electrons lay lowest in PBEsol, but had some of its charge in a band. So the one that was kept, with no unpaired electrons, may be an excited state, and that charge more stable than it seems.", "With the Fermi level at the valence-band top, the formation energy is 0.88 eV at a charge of +3, 5.17 eV at −2 and 8.94 eV at −3. By these runs those charges are never stable, and in a larger cell the defect may not keep them.", "With the Fermi level less than 0.31 eV above the valence-band top, or less than 0.19 eV below the conduction-band bottom, its energy is below zero, so it would form until it had pushed the Fermi level back. When neutral it costs about nothing, so it mixes freely with the host.", "The level (+1/0) lies inside r²SCAN's own valence band, and would leave the gap if it moved with that edge to HSE06's. The level (0/−1) lies inside r²SCAN's own conduction band, and would leave the gap if it moved with that edge to HSE06's. Only the nearest neighbours are listed, so longer bonds may be left out.", "The remaining notes are on the crystal's structure and ground state.", "The crystal lies 9 meV per atom above another structure of this formula, one from the Materials Project in space group I-4."]}, "run_times": {"this_property": ["Our DFT code, r²SCAN single point (7 atoms, 54 k-points): 7 s on 4 vCPUs (Intel Xeon).", "Our DFT code, HSE06 single point with band energies, 2 runs (7 atoms, 54 k-points, bands at 1 k-point): 20 to 42 s each on 16 vCPUs.", "Our DFT code, r²SCAN single point with band energies (7 atoms, 108 k-points, bands at 4 k-points): 8 s on 4 vCPUs (Intel Xeon).", "Our DFT code, r²SCAN DFPT Γ-point phonons, permittivity and Born charges with their ground state (7 atoms, 5×5×5 k-mesh, further k-points of its own for the field's response): 29 s on 16 vCPUs (AMD EPYC).", "pydefect, finite-size charge corrections, 40 runs: 2 to 3 s each on 4 vCPUs (AMD EPYC), summing to 85 s.", "Its runs, timed or not, include those on the perfect crystal, and any on an element, but not those behind its hull of competing phases."]}}